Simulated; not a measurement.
{"formula": "Cs3Fe2Cl9", "space_group": "P-3m1", "property": "effective masses", "method": {"name": "r²SCAN+U+rVV10 without spin–orbit coupling or phonons, as the bare bands' conductivity masses, averaged over each edge's carriers at 300 K", "program": "The DFT code and BoltzTraP2 26.3.1"}, "notes": ["A carrier's mass is the harmonic mean over directions.", "The distance to the next band is the least at one k-point, among the states within 0.1 eV of the edge.", "Spin–orbit coupling splits a degenerate valence top, and can make the holes' density-of-states mass lighter.", "The moments are held in their order, which a real crystal may have lost at 300 K. Another order, even of nearly the same energy, can halve or double a heavy mass.", "These masses can depend strongly on the U, and with the same U two codes differed by a quarter in one of our tests. Real carriers in such a crystal may hop as small polarons, which are left out.", "The remaining notes are on the crystal's structure and ground state.", "A real form can lie above another if it is made at high pressure or temperature. DFT can also misrank two forms, as r²SCAN puts rutile above anatase, and hcp Co above bcc.", "In our tests on five chlorides and bromides, the gap in r²SCAN with a U was up to 1.5 eV too narrow.", "r²SCAN+U+rVV10 can choose the wrong magnetic order, or give one to a crystal that really has none."], "caution": "Some of these results are doubtful; see the notes after them.", "structure": {"cell": {"a": 7.1, "c": 8.819}, "sites": [["Cs", "1a", 0, 0, 0], ["Cs", "2d", "1/3", "2/3", 0.3394], ["Fe", "2d", "1/3", "2/3", 0.8194], ["Cl", "3e", 0.5, 0, 0], ["Cl", "6i", 0.1747, 0.8253, 0.684]], "relaxed_in": "r²SCAN+U+rVV10 (U = 2.5 eV on Fe)", "starting_structure": "a calculated one from the Materials Project"}, "values": {"electron_mass_mₑ": 3.5, "electron_masses_by_direction_mₑ": {"in the ab plane": 2.5, "along c": 21}, "electron_density_of_states_mass_mₑ": 6.1, "effective_density_of_conduction_states_at_300_K_per_cm3": 3.8e+20, "conduction_bottom_at": "L", "distance_to_the_next_conduction_band_of_its_spin_eV": 0.04, "hole_mass_mₑ": 2.8, "hole_masses_by_direction_mₑ": {"in the ab plane": 2.6, "along c": 3.3}, "hole_density_of_states_mass_mₑ": 7.0, "effective_density_of_valence_states_at_300_K_per_cm3": 4.6e+20, "valence_top_at": "A", "distance_to_the_next_valence_band_of_its_spin_eV": 0.0}, "ground_state": {"method": "r²SCAN+U+rVV10", "program": "dft", "energy_above_hull_meV_per_atom": 29, "magnetic_order": "antiferromagnetic"}, "notes_on_the_results": {"notes": ["Two bands of one spin meet at the valence top.", "HSE06 puts the conduction bottom at A, so the electrons' masses may differ from these.", "The remaining notes are on the crystal's structure and ground state.", "The crystal lies 29 meV per atom above another structure of this formula, a measured one (COD 4031468) in space group P6_3/mmc."], "on_the_method": {"known_error": "We have no test on magnets or on bands as narrow as its electrons', whose masses depend strongly on the functional and the U, and whose real carriers often hop as small polarons."}}, "run_times": {"this_property": ["r²SCAN+U+rVV10 single point with band energies, 5 runs (14 atoms, 135 k-points, spin-polarised): from 23 s (bands at 24 k-points) to 1.8 min (bands at 320 k-points) on 16 vCPUs (AMD EPYC), summing to 5.7 min.", "BoltzTraP2, band interpolation and Boltzmann transport (14 atoms, 28 bands, 392 irreducible k-points): 7 s on 4 vCPUs (Intel Xeon).", "Together these used 92 vCPU-minutes."]}}